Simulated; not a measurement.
{"formula": "Ca13Rh2", "space_group": "P-1", "property": "orbital make-up of the electronic states", "method": {"name": "r²SCAN, with Löwdin's projections of the states", "program": "our DFT code", "known_error": "In our tests on 61 crystals, our DFT code and VASP agreed within 0.05 eV on a centre and 1 point on a share nine times in ten, but another choice of orbitals often changes a share by 10 to 60% of itself, and typically moves a centre by 0.1 eV, or by 0.3 for an early metal's d and 0.7 for a metal's p."}, "notes": ["Our DFT code projects the states on free atoms' orbitals, made orthogonal by Löwdin's method, and our own script averages over energy, so counts and shares are approximate.", "A shell's centre is the mean energy of the middle 80% of its filled states, over all its element's atoms, and its marks are the means around their 10% and 90% points. Its count includes its share of the bonds, so a formally empty shell has one too.", "Energies are from the Fermi level, and states are counted down to −12 eV. A shell may have gaps between its marks, so its centre is a mean and needn't be a level. Weight in a distant band can pull a mark far out, and the centre too.", "Densities of states are of both spins, and are converged to about 5%, except beside narrow peaks and in dips. Those at the Fermi level are averaged over about 0.1 eV, so beside a steep edge they take in its tail.", "The rest of the states lies in shells that aren't named, such as most elements' outer s, or in no orbital, as between the atoms. Most metals' empty p shells aren't projected on, so their neighbours' counts and shares take in part of that weight.", "The empty d shell of Ca is projected on for the shares, and not for the counts.", "The d shell of Ca is wide enough to take in part of the neighbours' states, so its weight at the Fermi level can be too high."], "values": {"filled_shells": {"Rh 4d": {"electrons_per_atom": 9.2, "centre_eV": -2.08, "lower_mark_eV": -2.2, "upper_mark_eV": -1.7}}, "states_at_the_fermi_level_per_eV_per_atom": 0.87, "mean_states_per_eV_per_atom_in_ranges_from_the_fermi_level": {"−1.5 to 0 eV": 0.63, "−0.3 to 0 eV": 0.79, "0 to 0.3 eV": 0.89, "0 to 1.5 eV": 1.12}, "shares_at_the_fermi_level_percent": {"Ca 3d": 64, "Rh 4d": 2, "the rest": 35}, "states_at_the_fermi_level_per_eV_per_atom_of_its_element": {"Ca 3d": 0.64, "Rh 4d": 0.1}}, "structure": {"cell": {"a": 6.852, "b": 8.876, "c": 10.484, "alpha": 65.03, "beta": 83.72, "gamma": 82.32}, "sites": [["Ca", "1a", 0, 0, 0], ["Ca", "2i", 0.0814, 0.8505, 0.6933], ["Ca", "2i", 0.147, 0.6958, 0.3833], ["Ca", "2i", 0.2305, 0.5403, 0.0763], ["Ca", "2i", 0.3052, 0.3799, 0.7685], ["Ca", "2i", 0.38, 0.2285, 0.4659], ["Ca", "2i", 0.4645, 0.0734, 0.1559], ["Rh", "2i", 0.1935, 0.1147, 0.7309]], "relaxed_in": "r²SCAN", "starting_structure": "a calculated one from the Alexandria database"}, "ground_state": {"method": "r²SCAN", "program": "our DFT code", "energy_above_hull_meV_per_atom": 6, "magnetic_order": "none"}, "notes_on_the_results": {"notes": ["Within 1.5 eV of the Fermi level the density of states, per eV and atom and averaged over about 0.1 eV, is highest (1.51) at +1.30 eV. Within 1.5 eV of the Fermi level it is lowest (0.48) at −1.40 eV."]}, "run_times": {"this_property": ["Our DFT code, r²SCAN single point with density of states, 2 runs (15 atoms, 120 k-points, 560-point k-mesh for the density of states): 1.9 to 2.1 min each on 16 vCPUs (AMD EPYC).", "Of these, the runs added for the analysis of the shells (methods run: r²SCAN) used 34 vCPU-minutes.", "Of these, the runs added for the analysis of the Fermi level (methods run: r²SCAN) used 30 vCPU-minutes.", "A calculation may also rest on runs that weren't added for it."]}}